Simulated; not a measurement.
{"formula": "Ag2ScTi2S6", "space_group": "P-31m", "property": "magnetocrystalline anisotropy and orbital moments", "method": {"name": "r²SCAN with spin–orbit coupling, by second variation with a local stand-in for r²SCAN's exchange–correlation kernel in the spins' response", "program": "dft", "known_error": "On 20 ferromagnetic metals in our tests, given their measured structures and orders, it had the measured easy direction for 15 and the anisotropy constant within a factor of two for 10, but another order can reverse its sign."}, "notes": ["Orbital moments are means over a site's atoms, within atomic spheres, in second variation, and positive where parallel to the atom's spin.", "The finest k-mesh has 864 points, with 230 empty bands and a smearing of 0.1 eV.", "The anisotropy is for 0 K, and includes the dipolar energy. We haven't tested the orbital moments against measurements.", "The remaining notes are on the crystal's structure and ground state.", "Without a U, r²SCAN can turn an insulating sulfide or selenide with moments into a metal, as r²SCAN did GaV₄S₈ in our tests, though most such metals had no gap in HSE06 either."], "caution": "Some of these results are doubtful; see the notes after them.", "structure": {"cell": {"a": 6.182, "c": 6.459}, "sites": [["Ag", "2c", "1/3", "2/3", 0], ["Sc", "1b", 0, 0, 0.5], ["Ti", "2d", "1/3", "2/3", 0.5], ["S", "6k", 0.3422, 0, 0.2808]], "relaxed_in": "r²SCAN", "starting_structure": "a calculated one from the Alexandria database"}, "values": {"anisotropy_constant_MJ_per_m3": -0.026, "anisotropy_energy_meV_per_magnetic_atom": -0.017, "easy_plane_at_right_angles_to": "c", "direction_is_clear_of_the_k_point_error": true, "orbital_moments_μB": {"spins along c": {"Ti": -0.007}, "spins along [1 −1 0]": {"Ti": -0.01}}}, "ground_state": {"method": "r²SCAN", "program": "dft", "energy_above_hull_meV_per_atom": 47, "magnetic_order": "antiferromagnetic"}, "notes_on_the_results": {"notes": ["In the calculated order, spins are parallel out to 6.18 Å, and opposed in all of the Ti–Ti pairs at 6.46 Å and in none at 7.14 Å. The real crystal's pattern can be another.", "Spin–orbit coupling is added to the collinear state by second variation. In r²SCAN the spin moments within atomic spheres are Sc ±0.03, Ti ±0.32 μB.", "The spins lie in the plane at right angles to c. Along c they cost 0.0175 meV per magnetic atom more, so K = −0.0262 MJ/m³, to within about 0.0025 from the k-points and their smearing.", "In meV per magnetic atom, the energy along [1 −1 0] less that along c is made of −0.0167 from spin–orbit coupling in second variation and −0.0008 from the dipolar fields of every atom's moment (without a sample's shape). Half the change in each element's spin–orbit energy is Ag −0.0060, Sc +0.0005, Ti −0.0099, S −0.0013. That splits what two elements cause together equally between them, and would add up to the first part if second order were exact.", "The DFT code's own check of how the spins respond is poor here, so second variation may be far off a self-consistent result.", "The remaining notes are on the crystal's structure and ground state.", "DFT often gives a metal weak moments that the real one lacks, so this one's may not be real.", "The ground state's Fermi level lies about 0.3 eV above a gap of about 0.6 eV, with 2 electrons between them for every 22 atoms."]}, "run_times": {"this_property": ["r²SCAN single point with force-theorem magnetic anisotropy, 2 runs (22 atoms, 108 k-points, spin-polarised): 57 s and 5.8 min (864-point k-mesh for the non-self-consistent bands) on 16 vCPUs (AMD EPYC).", "pymatgen, Ewald sums of magnetic dipoles: 1 s on 4 vCPUs (Intel Xeon).", "Together these used 1.8 vCPU-hours."]}}